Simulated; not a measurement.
{"formula": "CoFeP4O12", "space_group": "C2/c", "property": "orbital make-up of the electronic states", "method": {"name": "r²SCAN+U (U = 2.3 eV on Co and 2.5 eV on Fe), with Löwdin's projections of the states", "program": "our DFT code", "known_error": "In our tests on eleven compounds of Cr to Ni, VASP's U, which acts on other orbitals than our DFT code's, gave the d states 1 to 9 points more of the valence edge, in one made the lowest empty state another band's, and moved the d states' centre up by up to 0.4 eV and the anion's p down by up to 0.6 in the five where those were compared, while another choice of orbitals often changes a share by 10 to 60% of itself."}, "notes": ["Our DFT code projects the states on free atoms' orbitals, made orthogonal by Löwdin's method, and our own script averages over energy, so counts and shares are approximate.", "A shell's centre is the mean energy of the middle 80% of its filled states, over all its element's atoms, and its marks are the means around their 10% and 90% points. Its count includes its share of the bonds, so a formally empty shell has one too.", "Energies are from the valence-band top, and states are counted down to −12 eV. A shell may have gaps between its marks, so its centre is a mean and needn't be a level. Weight in a distant band can pull a mark far out, and the centre too.", "The U lowers the filled states of the shell that it acts on and raises the empty ones, so these figures depend on its size.", "The shares of the highest filled and the lowest empty state are means over any states that are degenerate with them. Those within 0.3 eV can differ, since a flatter band nearby can outweigh that state.", "The rest of the states lies in shells that aren't named, such as most elements' outer s, or in no orbital, as between the atoms. Most metals' empty p shells aren't projected on, so their neighbours' counts and shares take in part of that weight.", "The remaining notes are on the crystal's structure and ground state.", "In our tests on oxides, the gap in r²SCAN with a U missed measured ones by 0.5 eV on average, and was about as often too wide as too narrow.", "r²SCAN+U can choose the wrong magnetic order, or give one to a crystal that really has none."], "caution": "Some of these results are doubtful; see the notes after them.", "structure": {"cell": {"a": 11.861, "b": 8.359, "c": 9.96, "beta": 118.56}, "sites": [["Co", "4c", 0.25, 0.25, 0], ["Fe", "4e", 0, 0.5524, 0.25], ["P", "8f", 0.01, 0.2348, 0.4773], ["P", "8f", 0.195, 0.0065, 0.6968], ["O", "8f", 0.0344, 0.3757, 0.4069], ["O", "8f", 0.0482, 0.2561, 0.918], ["O", "8f", 0.0756, 0.1093, 0.1538], ["O", "8f", 0.142, 0.1399, 0.5658], ["O", "8f", 0.2044, 0.4168, 0.824], ["O", "8f", 0.2322, 0.0761, 0.8479]], "relaxed_in": "r²SCAN+U (U = 2.3 eV on Co and 2.5 eV on Fe)", "starting_structure": "a guess, made by putting other elements into another crystal's structure, and relaxing or resizing it with learned potentials"}, "values": {"filled_shells": {"Co 3d": {"electrons_per_atom": 7.2, "centre_eV": -3.41, "lower_mark_eV": -6.5, "upper_mark_eV": -1.4}, "Fe 3d": {"electrons_per_atom": 6.1, "centre_eV": -3.26, "lower_mark_eV": -6.3, "upper_mark_eV": -0.3}, "P 3p": {"electrons_per_atom": 1.0, "centre_eV": -7.41, "lower_mark_eV": -10.8, "upper_mark_eV": -3.7}, "O 2p": {"electrons_per_atom": 4.8, "centre_eV": -5.12, "lower_mark_eV": -8.5, "upper_mark_eV": -2.7}}, "shares_within_0.3_eV_of_the_valence_band_top_percent": {"Fe 3d": 91, "O 2p": 7, "Co 3d": 1, "P 3p": 1, "the rest": 1}, "shares_within_0.3_eV_of_the_conduction_band_bottom_percent": {"Co 3d": 94, "O 2p": 3, "P 3p": 1, "the rest": 2}, "shares_of_the_highest_filled_state_percent": {"Fe 3d": 91, "O 2p": 7, "the rest": 1}, "shares_of_the_lowest_empty_state_percent": {"Co 3d": 93, "O 2p": 2, "P 3p": 1, "Fe 3d": 1, "the rest": 2}}, "ground_state": {"method": "r²SCAN+U", "program": "our DFT code", "energy_above_hull_meV_per_atom": 0, "magnetic_order": "antiferromagnetic"}, "notes_on_the_results": {"notes": ["What a shell has below the lowest energy that is counted, as in the 2s bands of N, O and F, is left out, so its count can be short. That limit may run through a band here, so the marks and centres of P 3p may depend on it.", "The remaining notes are on the crystal's structure and ground state.", "The electrons with a U may settle in several states, and this is the lowest that a search found in this cell."]}, "run_times": {"this_property": ["Our DFT code, r²SCAN+U single point with density of states (72 atoms, 3×3×3 k-mesh, 252-point k-mesh for the density of states, spin-polarised): 10 min on 16 vCPUs (AMD EPYC)."]}}